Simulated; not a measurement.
{"formula": "TlZnBr3", "space_group": "P1", "property": "band gap", "method": {"name": "HSE06, without phonons or spin–orbit coupling, but for the values that name the coupling", "program": "dft", "known_error": "In our tests on ten halides of Tl or Pb, HSE06 without spin–orbit coupling missed the measured gap by 0.3 eV on average, either way."}, "notes": ["HSE06's band edges were sought on its k-mesh, at points where the ground state's bands lie at or near their edges, and where its own levels pointed to a narrower gap. So a place that symmetry doesn't fix is usually taken from those bands, and is only rough.", "The change that spin–orbit coupling makes to the gap is from HSE06 made self-consistent with it.", "In our tests on five halides of Tl or Pb, HSE06's gap with the coupling was 0.4 to 1.0 eV narrower than the measured one.", "Coordinates of k are in the reciprocal axes of the conventional cell."], "caution": "The crystal's structure or ground state is in some doubt; see the notes after the results.", "values": {"band_gap_eV": 4.47, "gap_type": "indirect", "valence_top_at": "zone-boundary point k = (0.5, 0, 0.5)", "conduction_bottom_at": "near k = (0.37, 0.02, 0.51)", "least_direct_gap_eV": 4.51, "least_direct_gap_at": "near k = (0.42, −0.01, 0.5)", "band_gap_with_spin_orbit_eV": 4.03, "least_direct_gap_with_spin_orbit_eV": 4.07}, "structure": {"cell": {"a": 6.642, "b": 6.291, "c": 8.813, "alpha": 57.31, "beta": 87.46, "gamma": 86.52}, "sites": [["Tl", "1a", 0, 0, 0], ["Tl", "1a", 0.5133, 0.4342, 0.432], ["Zn", "1a", 0.4499, 0.5025, 0.8715], ["Zn", "1a", 0.955, 0.7361, 0.5703], ["Br", "1a", 0.3008, 0.8392, 0.5853], ["Br", "1a", 0.2565, 0.4487, 0.1191], ["Br", "1a", 0.4865, 0.1151, 0.8822], ["Br", "1a", 0.7674, 1.053, 0.3228], ["Br", "1a", 0.7956, 0.632, 0.8569], ["Br", "1a", 0.9965, 0.3688, 0.5544]], "relaxed_in": "r²SCAN+rVV10", "starting_structure": "a calculated one from the Open Quantum Materials Database"}, "ground_state": {"method": "r²SCAN+rVV10", "program": "dft", "energy_above_hull_meV_per_atom": 15, "band_gap_eV": 3.92, "band_gap_with_spin_orbit_eV": 3.44, "magnetic_order": "none"}, "notes_on_the_results": {"notes": ["At their nearest, the two edges' k-points lie 0.13 Å⁻¹ apart.", "The remaining notes are on the crystal's structure and ground state.", "The crystal's relaxation moved far from the starting structure."]}, "run_times": {"this_property": ["HSE06 single point with band energies, 2 runs (10 atoms): 30 s (3×3×3 k-mesh, bands at 13 k-points) and 37 s (18 k-points, bands at 5 k-points) on 16 vCPUs (Intel Xeon).", "HSE06+SOC single point with band energies (10 atoms, 18 k-points, bands at 5 k-points): 2.1 min on 16 vCPUs (AMD EPYC).", "Together these used 51 vCPU-minutes."]}}